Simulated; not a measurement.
{"formula": "C14H32I4P2Se2", "space_group": "P-1", "property": "Bader charges", "method": {"name": "r²SCAN+rVV10, with Bader's analysis of the density", "program": "our DFT code", "known_error": "In our tests on over 100 crystals, our DFT code's and VASP's mean charges of an element differed by 0.01 e in the median, and by about 0.3 e at most, in perchlorates, where our DFT code's match a calculation with all the electrons."}, "notes": ["Sites are numbered by element in the order of the structure's list, and are given only where an element's atoms differ by 0.05 e or more.", "A Bader charge is not an oxidation state: in a salt it's usually smaller, and in an alloy it also counts how the atoms share the space.", "Our own script averages the atoms' charges, and gives any maximum of the density on a bond between two like atoms of a non-metal or metalloid to those atoms.", "The values leave out spin–orbit coupling.", "The remaining notes are on the crystal's structure and ground state.", "In a crystal of molecules, the gap in r²SCAN+rVV10 was typically 35 to 45% narrower than by G₀W₀ in our tests."], "values": {"mean_charges_e": {"C": -0.26, "H": 0.04, "P": 1.93, "Se": -0.33, "I": -0.18}, "charges_of_unlike_sites_e": {"C1": -0.62, "C2": -0.02, "C3": -0.03, "C4": -0.55, "C5": -0.56, "C6": -0.03, "C7": -0.03, "H1": 0.04, "H2": 0.03, "H3": 0.08, "H4": 0.02, "H5": 0.02, "H6": 0.02, "H7": 0.03, "H8": 0.04, "H9": 0.09, "H10": 0.05, "H11": 0.03, "H12": 0.02, "H13": 0.06, "H14": 0.03, "H15": 0.01, "H16": 0.03, "I1": 0.01, "I2": -0.37}, "mean_basin_volumes_Å3": {"C": 9.7, "H": 6.6, "P": 9.0, "Se": 33.8, "I": 46.9}}, "structure": {"cell": {"a": 7.75, "b": 9.34, "c": 9.34, "alpha": 105.73, "beta": 98.3, "gamma": 98.55}, "sites": [["C", "2i", 0.073, 0.0714, 0.0284], ["C", "2i", 0.1069, 0.4545, 0.1473], ["C", "2i", 0.1246, 0.9416, 0.3398], ["C", "2i", 0.2046, 0.1066, 0.3572], ["C", "2i", 0.2069, 0.3743, 0.2448], ["C", "2i", 0.2507, 0.4707, 0.411], ["C", "2i", 0.4021, 0.1256, 0.3502], ["H", "2i", 0.0189, 0.0779, 0.6659], ["H", "2i", 0.0156, 0.5224, 0.8145], ["H", "2i", 0.0579, 0.1466, 0.9581], ["H", "2i", 0.0743, 0.3905, 0.0272], ["H", "2i", 0.1291, 0.486, 0.4545], ["H", "2i", 0.1536, 0.8651, 0.2388], ["H", "2i", 0.1866, 0.912, 0.4378], ["H", "2i", 0.1928, 0.5622, 0.158], ["H", "2i", 0.2051, 0.0434, 0.0246], ["H", "2i", 0.1894, 0.1776, 0.4676], ["H", "2i", 0.3233, 0.5827, 0.4178], ["H", "2i", 0.3323, 0.4238, 0.485], ["H", "2i", 0.3298, 0.3545, 0.2038], ["H", "2i", 0.4234, 0.0531, 0.2436], ["H", "2i", 0.4645, 0.2424, 0.3644], ["H", "2i", 0.4701, 0.091, 0.4424], ["P", "2i", 0.0824, 0.1849, 0.2233], ["Se", "2i", 0.1798, 0.8128, 0.72], ["I", "2i", 0.3777, 0.7628, 0.9689], ["I", "2i", 0.3919, 0.2953, 0.7849]], "relaxed_in": "r²SCAN+rVV10", "starting_structure": "a measured one from the Crystallography Open Database"}, "ground_state": {"method": "r²SCAN+rVV10", "program": "our DFT code", "energy_above_hull_meV_per_atom": 30, "magnetic_order": "none"}, "notes_on_the_results": {"notes": ["The basins leave out 2% of the cell, where the density is under 0.001 electrons per bohr³."]}, "run_times": {"this_property": ["Our DFT code, r²SCAN+rVV10 single point with Bader charges (54 atoms, 60 k-points): 24 s on 16 vCPUs (Intel Xeon)."]}}